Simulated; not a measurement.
{"formula": "W2PdPt3", "space_group": "Pmm2", "property": "optical response and colour of a metal", "method": {"name": "r²SCAN", "program": "dft", "known_error": "In our tests on 21 metals, its reflectance near 633 nm missed the measured one by 4 percentage points in the median, but by 19 to 28 in copper, TiN and AuAl₂, and in an earlier test by 38 in VN."}, "notes": ["The spectrum is that of independent particles, without local fields or spin–orbit coupling. The free electrons' damping isn't calculated, but taken as 0.1 eV. The transitions between bands are smeared by 0.1 eV, and their lifetimes, which would smooth peaks and dips, are left out.", "A reflectance is a flat surface's at normal incidence, and the colour is that of its mirror reflection in daylight. They and ε are means over polarisations. The film is free-standing and has that mean ε, and the sunlight is AM1.5G. The sphere is far smaller than the wavelength, and a value for a range is a mean over photon energy. The dip is the lowest clear local minimum from 390 to 750 nm, and its place is only rough.", "The lowest plasmon is taken as the first energy at which ε₁ rises through zero with an ε₂ under 2, or under 5 if that zero is sharp. The strongest peak of energy loss can lie far higher. Over 8 eV ε₁ often grazes zero, so the plasmon can be many eV wide, and another zero could have counted. Its energy hasn't been tested against measurement."], "values": {"unscreened_plasma_energy_of_free_electrons_eV": 5.64, "least_unscreened_plasma_energy_over_polarisations_eV": 3.53, "polarisation_of_plasmon_and_onset": "along a", "lowest_plasmon_eV": 20.19, "interband_onset_eV": null, "reflectance_percent": {"450 nm": 58, "550 nm": 55, "633 nm": 56, "650 nm": 57}, "permittivity_at_633_nm": {"ε1": 8.0, "ε2": 27}, "dip_in_reflectance": {"wavelength_nm": 560, "reflectance_percent": 55}, "interband_ε2": {"0.5 eV": 30, "0.75 eV": 27, "1 eV": 29, "1.25 eV": 34, "1.5 eV": 32, "2 eV": 26, "3 eV": 29, "5 eV": 10}, "colour_CIELAB": {"L*": 79, "a*": 1, "b*": -2, "C*": 2}, "sunlight_absorbed_by_an_opaque_piece_percent": 39, "daylight_through_a_10_nm_film_percent": 15, "width_of_hyperbolic_range_eV": 0.12, "absorption_of_a_small_sphere_in_water_um2_per_um3": {"400 to 700 nm": 8.4, "700 to 1350 nm": 3.3}, "mean_interband_ε2_from_800_to_2500_nm": 30}, "structure": {"cell": {"a": 2.769, "b": 3.952, "c": 8.269}, "sites": [["W", "1a", 0, 0, 0], ["W", "1d", 0.5, 0.5, 0.4995], ["Pd", "1a", 0, 0, 0.6657], ["Pt", "1a", 0, 0, 0.3402], ["Pt", "1d", 0.5, 0.5, 0.1627], ["Pt", "1d", 0.5, 0.5, 0.8335]], "relaxed_in": "r²SCAN", "starting_structure": "a calculated one from the Open Quantum Materials Database"}, "ground_state": {"method": "r²SCAN", "program": "dft", "energy_above_hull_meV_per_atom": 0, "magnetic_order": "none"}, "notes_on_the_results": {"notes": ["The free electrons' plasma energy is 5.64 eV (7.6 along a, 5.0 along b and 3.5 along c). The plasmon is given for light polarised along a, where the crystal conducts best. That polarisation's ε₁ first rises through zero at 2.12 eV, but with an ε₂ of 20 that is too damped to count as a plasmon. The lowest zero that is sharp, or has little loss, is the plasmon at 20.19 eV.", "Up to 8 eV, the mean ε₂ of the transitions between bands has a local peak of 34 at 1.3 eV. For light polarised along a, the ε₂ of the transitions between bands is already over 1 at 0.3 eV, the lowest energy that is looked at, so no onset is given. A clear window, in which it stays under 1 just above the plasmon, is looked for only where the plasmon lies under 5 eV.", "At 633 nm, by axis, ε is −3.3 + 20i along a, 8.4 + 23i along b and 19 + 38i along c. Depending on the polarisation, it reflects 57% along a, 52% along b and 59% along c, a contrast of 8 points by the unrounded values.", "The absorption of a small sphere of it in water has no strong, clear peak between 0.5 and 5 eV, but rises to 48 μm² per μm³ by 5 eV. The sphere's plasmon needs ε₁ near −3.5 and a small ε₂.", "From 0.77 eV to 0.89 eV the crystal is hyperbolic: ε₁ is negative for one polarisation and positive for another, and in both larger in size than ε₂. The loss matters least at 0.82 eV, where ε is −55 + 44i along a, −5.0 + 36i along b and 23 + 18i along c. Its lower end is set by the positive ε₁, and just beyond it ε is 19 + 19i along c. Its upper end is set by the negative ε₁, and just beyond it ε is −42 + 42i along a."]}, "run_times": {"this_property": ["r²SCAN single point with independent-particle optics (6 atoms, 640 k-points, 320-point k-mesh for the optics, 111 bands, k·p interpolation between the k-points): 1.8 min on 4 vCPUs (AMD EPYC)."]}}